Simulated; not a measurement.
{"formula": "Na3Gd(BO3)2", "space_group": "P2_1/c", "property": "Mössbauer parameters", "of": {"nucleus": "155Gd"}, "method": {"name": "r²SCAN", "program": "dft", "known_error": "In our tests its isomer shifts missed 17 measured ones by 0.02 mm/s on average, of a range of 0.7."}, "notes": ["The parameters are for atoms at rest. Velocities are for the γ ray of 86.5 keV. The coupling is eQVzz, for the ground level's tabulated quadrupole moment Q of +1270 mb (Stone, IAEA, INDC(NDS)-0833, 2021).", "The isomer shift is against a source in SmPd₃, from the density at the nucleus by a straight line that is fitted to the measured shifts of 17 sites. Thirteen of those sites are in closely related silicides, and none is in an oxide. In our tests on three metals, Vzz was 0.4 to 1.6 times the measured one.", "Spin–orbit coupling is left out, which can move the gradients at and beside Gd. In our tests it moved some heavy elements' by next to nothing, and Bi's in Bi₂Se₃ by over half.", "The gradients are those of the magnetic state, whose order, uneven filling of the orbitals or slight distortion can give a site a gradient or an asymmetry that the structure's symmetry forbids.", "The remaining notes are on the crystal's structure and ground state.", "The gap in r²SCAN is typically 20 to 30% too narrow, by our tests.", "r²SCAN can choose the wrong magnetic order, or give one to a crystal that really has none."], "caution": "The crystal's structure or ground state is in some doubt; see the notes after the results.", "values": {"sites": {"Gd": {"isomer_shift_mm_per_s": 0.56, "quadrupole_coupling_mm_per_s": -2.89, "Vzz_1e21_V_per_m2": -6.57, "asymmetry": 0.47, "Vzz_axis": "at 19° to its shortest bond (to O)"}}}, "structure": {"cell": {"a": 6.509, "b": 8.681, "c": 11.936, "beta": 122.56}, "sites": [["Na", "4e", 0.0779, 0.1846, 0.1034], ["Na", "4e", 0.0845, 0.0575, 0.3903], ["Na", "4e", 0.3284, 0.7332, 0.8453], ["Gd", "4e", 0.489, 0.6153, 0.6454], ["B", "4e", 0.0825, 0.1017, 0.8631], ["B", "4e", 0.3698, 0.5696, 0.1276], ["O", "4e", 0.1184, 0.6044, 0.629], ["O", "4e", 0.1247, 0.2165, 0.7978], ["O", "4e", 0.2511, 0.5187, 0.4157], ["O", "4e", 0.2881, 0.0788, 0.6184], ["O", "4e", 0.3213, 0.655, 0.0193], ["O", "4e", 0.4976, 0.6367, 0.2527]], "relaxed_in": "r²SCAN", "starting_structure": "a measured one from the Crystallography Open Database"}, "ground_state": {"method": "r²SCAN", "program": "dft", "energy_above_hull_meV_per_atom": 0, "magnetic_order": "ferromagnetic", "kind_of_order_is_decided_in_this_method": false}, "notes_on_the_results": {"notes": ["No hyperfine field is given, since in our tests at Eu and Gd its contact part was 3 to 8 times the whole measured field.", "The remaining notes are on the crystal's structure and ground state.", "The magnetic order is undecided, since the lowest states are too close to rank with confidence."]}, "run_times": {"this_property": ["r²SCAN single point with electric field gradients (48 atoms, 72 k-points, spin-polarised): 1.8 min on 16 vCPUs (AMD EPYC)."]}}